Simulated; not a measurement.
{"formula": "Y3ScS4", "space_group": "Cmmm", "property": "electric field gradients and quadrupole couplings", "method": {"name": "r²SCAN", "program": "dft", "known_error": "In our tests on 74 crystals, 83 quadrupole couplings of various elements lay typically 10% from the measured ones, and within 25% four times in five, though small ones can be far off."}, "notes": ["The gradients are for atoms at rest. Vzz is the tensor's principal value of largest size. A coupling is the size of eQVzz/h, for the isotope's tabulated quadrupole moment Q (Stone, IAEA, INDC(NDS)-0833, 2021). A site's number counts its element's sites in the structure's order."], "caution": "Some of these results are doubtful; see the notes after them.", "values": {"sites": {"Y1": {"Vzz_1e21_V_per_m2": 0.21, "asymmetry": 0.25}, "Y2": {"Vzz_1e21_V_per_m2": -0.42, "asymmetry": 0.67}, "Sc": {"Vzz_1e21_V_per_m2": 0.09, "asymmetry": 0.64, "Vzz_axis": "along a", "isotope": "45Sc", "quadrupole_coupling_size_MHz": 0.471, "highest_NQR_line_MHz": 0.097}, "S1": {"Vzz_1e21_V_per_m2": -1.3, "asymmetry": 0.08, "isotope": "33S", "quadrupole_coupling_size_MHz": 2.19, "highest_NQR_line_MHz": 1.1}, "S2": {"Vzz_1e21_V_per_m2": 1.24, "asymmetry": 0.04, "isotope": "33S", "quadrupole_coupling_size_MHz": 2.08, "highest_NQR_line_MHz": 1.04}}}, "structure": {"cell": {"a": 7.715, "b": 10.905, "c": 3.857}, "sites": [["Y", "2a", 0, 0, 0], ["Y", "4f", 0.25, 0.25, 0.5], ["Sc", "2b", 0.5, 0, 0], ["S", "4h", 0.2606, 0, 0.5], ["S", "4i", 0, 0.2553, 0]], "relaxed_in": "r²SCAN", "starting_structure": "a calculated one from the Alexandria database"}, "ground_state": {"method": "r²SCAN", "program": "dft", "energy_above_hull_meV_per_atom": 20, "magnetic_order": "none"}, "notes_on_the_results": {"notes": ["At Sc, a coarser mesh of k-points changes the gradient by 30%.", "At Y1, Y2, S1 and S2, a coarser mesh of k-points may change the gradient by up to a quarter, or by 0.04 × 10²¹ V/m² where it is small."]}, "run_times": {"this_property": ["r²SCAN single point with electric field gradients, 2 runs (8 atoms): 8 s (1,152 k-points) and 14 s (2,448 k-points) on 16 vCPUs (AMD EPYC)."]}}